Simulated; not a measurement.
{"formula": "La3Pd2Ag4", "space_group": "C2/m", "property": "plasma frequency and Fermi velocity", "method": {"name": "r²SCAN", "program": "The DFT code and BoltzTraP2 26.3.1", "known_error": "In our tests on 28 metals, its plasma frequencies missed the measured ones by 13% in the median and were mostly too high, most of all in the magnets Fe and FeSn, at 1.7 and 2.6 times the measured."}, "notes": ["BoltzTraP2 interpolated the bands from 2017 irreducible k-points. The sums over the Fermi surface are at 300 K, without spin–orbit coupling. The plasma frequency is Drude's, unscreened. All electrons are taken to have one mean free path λ, which isn't calculated. Correlations that make electrons heavier are left out."], "structure": {"cell": {"a": 11.643, "b": 4.431, "c": 9.279, "beta": 116.13}, "sites": [["La", "2a", 0, 0, 0], ["La", "4i", 0.3154, 0, 0.3614], ["Pd", "4i", 0.3917, 0, 0.7332], ["Ag", "4i", 0.0149, 0, 0.3579], ["Ag", "4i", 0.2646, 0, 0.924]], "relaxed_in": "r²SCAN", "starting_structure": "a calculated one from the Alexandria database"}, "values": {"plasma_frequency_eV": 3.34, "rms_fermi_velocity_1e5_m_per_s": 4.09, "resistivity_times_mean_free_path_1e-16_ohm_m2": 19.3, "lowest_plasma_frequency_eV": 3.03, "highest_plasma_frequency_eV": 3.71, "resistivity_times_mean_free_path_along_best_axis_1e-16_ohm_m2": 16.0, "resistivity_times_mean_free_path_along_worst_axis_1e-16_ohm_m2": 24.5}, "ground_state": {"method": "r²SCAN", "program": "dft", "energy_above_hull_meV_per_atom": 39, "magnetic_order": "none"}, "notes_on_the_results": {"notes": ["The plasma frequency is 3.71 eV along b, 3.25 at 4° from [10−1] and 3.03 at 10° from [101], with a root mean square of 3.34. On their own k-mesh, these sums have 0.61 states per eV and atom at the Fermi level.", "The resistivity times λ is 16.0 × 10⁻¹⁶ Ω m² along b, 19.3 at 4° from [10−1] and 24.5 at 11° from [101], with a harmonic mean of 19.3."]}, "run_times": {"this_property": ["r²SCAN single point with band energies, 8 runs (9 atoms, 240 k-points): from 10 s (bands at 112 k-points) to 36 s (bands at 1,008 k-points) on 16 vCPUs (AMD EPYC), summing to 3.7 min.", "BoltzTraP2, band interpolation and Boltzmann transport, 4 runs (9 atoms, 6 bands): from 4 s (112 irreducible k-points) to 25 s (2,017 irreducible k-points) on 4 vCPUs (AMD EPYC), summing to 40 s.", "Together these used 62 vCPU-minutes."]}}